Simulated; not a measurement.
{"material": "amorphous GeO₂", "defect": "Rh in place of Ge", "method": "These results are calculated by density functional theory, in the hybrid HSE06 unless a key names another functional. The film is modelled by 6 periodic cells, with no surface, which were chosen from 11 for a low energy and a wide gap. First the learned potential PET-MAD-S 1.6 quenched them from the melt at about 60 K/ps, with springs to keep hot anions from pairing. r²SCAN then aged each by keeping whichever of over 100 local disturbances lowered it, and r²SCAN+rVV10 relaxed it to zero stress. Plain r²SCAN then relaxed its atoms once more. Each site is a random Ge atom of a cell. The film only relaxes about the defect, and isn't melted or annealed with it, so an impurity that was there during growth may be bonded otherwise. Our plane-wave PAW DFT code relaxed each charge at fixed volume and spin, first in r²SCAN (500 eV) from distorted starts and from the neighbouring charges' structures, and then in HSE06 (450 eV) from the best of those, at the k-point (¼, ¼, ¼), with Γ too for the band edges. Spin–orbit coupling and zero-point motion are left out. Charged cells have Kumagai and Oba's correction, and vertical levels that of Gake et al., both in our own code, with the film's dielectric constants from perturbation theory in r²SCAN, at Γ in one to three of its cells.", "known_error": "In our tests, mostly on vacancies, H and main-group guests in oxides and nitrides, a site's thermodynamic level in HSE06 moved by 0.05 eV in VASP at the same structures (root mean square), by 0.2 in a cell four times as large, and by 0.2 with 60% more starts, which moved a mean of six sites by 0.1. Most hardly moved, and a few by 1 eV or more. Those starts moved HSE06's vertical levels by 0.4 eV, and formation energies in both HSE06 and r²SCAN by 0.2, apart from two sites in Si₃N₄. Where we compared them, HSE06's gaps of such cells lay from about 1.5 eV under measured ones (SiO₂ and AlN) to about 1 over (Nb₂O₅), so whether a level near an edge is in a real film's gap isn't settled.", "check_against_measurements": "In HSE06, eleven vertical levels in amorphous oxides were 0.9 eV from measured absorption, photoemission and detrapping energies (root mean square), which misses our bar of 0.6, though an absorption also has the attraction that these leave out. The error in a change was 1.2 eV, against 2.1 for predicting none. HSE06's thermodynamic levels in two silicate glasses failed against redox potentials in melts: under 80% of pairs were in order, and changes were worse than predicting none. A melt compensates each charge and these cells don't, and the errors follow the defect's charge, by about 1 eV for each unit.", "definitions": "A level is the Fermi level at which two relaxed charges are equal in energy, whatever barrier lies between them. A vertical level keeps the atoms of its first charge, and has no attraction between electron and hole. Each method's edges are its own highest filled and lowest empty levels of the same cell with nothing added. They can be tail states, and they and the film's own traps can lie on the miscoordinated atoms that a fast quench leaves. U is the level at which a charge gains an electron less that at which it loses one. It is given only at sites where every carrier is on or beside the defect, and the spin on the Rh changes in both steps with no bond between anions made or broken, so its mean needn't be the difference of the mean levels. A carrier counts as spread if under about half of it lies in a sphere of 15 atoms' volume. So small a cell can't hold a shallow, hydrogen-like state. A state with no unpaired electron is spin-restricted. Each method has its own state of each charge, which is the lowest that it found, except that one with a spread carrier has to be 0.7 eV lower to count, and one with a carrier trapped elsewhere 0.5 eV. Charges that weren't tried can be lower, as the film itself can trap further carriers. A bond is any contact within 0.45 Å of the covalent radii's sum that no third atom bridges at over 80°. Formation energies have the Fermi level at the method's own valence edge, and exchange atoms with fcc Rh and Ge. They leave out what the glass itself gained, where undoing the defect shows a gain. If the Rh held all the change, its formal valence would be the charge plus 4. An atom's spin or share is that in its Voronoi cell.", "charges_tried": ["+1", "0", "−1", "−2"], "charges_left_out_as_too_large_for_the_cell": ["−3"], "site": "3 of 6", "place_angstrom": [5.75, 7.99, 4.33], "bonds_of_the_Ge_that_was_there_in_r2scan": "O at 1.71, O at 1.75, O at 1.75, O at 1.76 Å", "the_host_cells_atoms_by_number_of_bonds_in_r2scan": {"Ge": {"4": 36}, "O": {"2": 72}}, "structure_before_relaxing_made_from_the_r2scan_host": {"lattice_angstrom": [[11.871, 0.337, -0.143], [0.337, 11.503, -0.163], [-0.143, -0.163, 11.832]], "positions_angstrom": {"Ge1": [6.49, 5.72, 2.57], "Ge2": [10.63, 5.95, 10.09], "Ge3": [8.64, 4.11, 6.23], "Ge4": [8.66, 0.97, 2.35], "Ge5": [1.53, 6.76, 9.7], "Ge6": [4.38, 7.47, 6.93], "Ge7": [0.75, 2.35, 8.6], "Ge8": [7.07, 1.89, 9.2], "Ge9": [2.0, 2.02, 1.75], "Ge10": [11.28, 3.76, 1.53], "Ge11": [10.43, 9.79, 6.23], "Ge12": [10.94, 9.11, 3.03], "Ge13": [4.74, 0.14, 9.96], "Ge14": [5.95, 2.52, 6.36], "Ge15": [2.96, 2.74, 10.77], "Ge16": [10.2, 1.43, 7.1], "Ge17": [7.87, 9.61, 2.32], "Ge18": [10.35, 2.69, 4.35], "Ge19": [2.46, -0.08, 8.07], "Ge20": [8.98, 5.79, 0.71], "Ge21": [9.36, 3.16, 10.89], "Ge22": [9.09, 7.11, 7.65], "Ge23": [11.99, 11.28, 1.02], "Ge24": [6.32, 7.17, 9.45], "Ge25": [1.17, 9.81, 10.39], "Ge26": [5.7, 9.36, 11.66], "Ge27": [5.48, 4.32, 10.56], "Ge28": [6.53, 2.87, 1.51], "Ge29": [1.08, 4.96, 7.02], "Ge30": [4.41, 2.28, 3.77], "Ge31": [1.73, 9.08, 6.42], "Ge32": [0.99, 6.77, 4.46], "Ge33": [3.48, 6.62, 2.73], "Ge34": [3.84, 4.47, 5.81], "Ge35": [3.2, 8.12, 0.17], "O36": [11.49, 7.48, 3.33], "O37": [11.06, 1.67, 5.58], "O38": [2.1, 1.61, 7.77], "O39": [6.76, 9.13, 3.55], "O40": [5.52, 8.43, 6.01], "O41": [2.46, 7.19, 1.43], "O42": [9.08, 2.77, 7.31], "O43": [4.82, 8.44, 0.72], "O44": [2.28, 10.72, 6.39], "O45": [10.09, 0.27, 1.73], "O46": [4.38, 3.99, 4.21], "O47": [9.88, 4.24, 5.01], "O48": [7.93, 7.46, 8.9], "O49": [0.08, 3.75, 7.76], "O50": [7.67, 6.58, 1.54], "O51": [3.05, 7.05, 10.5], "O52": [8.33, 4.36, -0.11], "O53": [6.54, 6.42, 4.16], "O54": [0.44, 5.8, 10.69], "O55": [4.79, 3.66, 7.03], "O56": [0.74, 8.33, 9.57], "O57": [7.11, 3.57, 5.57], "O58": [8.68, 1.9, 9.9], "O59": [10.59, 2.71, 0.29], "O60": [4.82, 10.84, 11.33], "O61": [4.43, 10.92, 8.32], "O62": [7.86, 1.84, 1.06], "O63": [2.23, 5.81, 3.68], "O64": [4.19, 7.98, 3.56], "O65": [1.06, 0.57, 1.58], "O66": [0.29, 6.03, 5.89], "O67": [5.19, 6.67, 8.23], "O68": [9.32, 8.48, 6.59], "O69": [6.66, 1.46, 7.54], "O70": [6.44, 0.49, 10.02], "O71": [2.78, 1.84, 3.31], "O72": [0.3, 9.51, 2.17], "O73": [10.33, 5.21, 1.71], "O74": [7.35, 9.62, 0.65], "O75": [1.84, 11.0, 9.33], "O76": [2.95, 8.32, 7.47], "O77": [11.46, 2.91, 3.05], "O78": [10.56, 6.72, 8.52], "O79": [6.13, 5.95, 10.69], "O80": [3.72, 4.3, 10.41], "O81": [9.85, 11.31, 6.92], "O82": [3.98, 1.7, 9.82], "O83": [1.92, 5.91, 8.23], "O84": [11.67, 10.81, 11.13], "O85": [1.7, 8.34, 4.85], "O86": [10.59, 10.02, 4.5], "O87": [3.21, 2.17, 0.51], "O88": [3.9, 6.21, 5.83], "O89": [6.46, 3.53, 9.34], "O90": [1.13, 3.53, 1.41], "O91": [9.57, 6.65, 11.31], "O92": [7.99, 11.25, 2.85], "O93": [11.98, 9.39, 6.93], "O94": [5.69, 3.48, 0.15], "O95": [11.3, 1.53, 8.46], "O96": [8.88, 1.99, 3.73], "O97": [5.07, 1.51, 5.2], "O98": [4.82, 5.72, 2.0], "O99": [5.89, 8.75, 10.04], "O100": [9.41, 8.8, 2.23], "O101": [2.19, 4.01, 6.08], "O102": [1.3, 2.78, 10.2], "O103": [5.44, 1.89, 2.43], "O104": [2.25, 9.48, 11.74], "O105": [10.28, 4.25, 9.87], "O106": [7.13, 4.12, 2.59], "O107": [8.41, 5.7, 6.88], "Rh108": [5.75, 7.99, 4.33]}}, "gap_in_hse06_ev": 5.15, "gap_in_r2scan_ev": 3.84, "levels": [{"charges": "+1/0", "above_valence_edge_in_hse06_ev": 1.46, "below_conduction_edge_in_hse06_ev": 3.69, "above_valence_edge_in_r2scan_ev": 0.88}, {"charges": "0/−1", "above_valence_edge_in_hse06_ev": 3.01, "below_conduction_edge_in_hse06_ev": 2.14, "above_valence_edge_in_r2scan_ev": 2.38}, {"charges": "−1/−2", "above_valence_edge_in_hse06_ev": 4.29, "below_conduction_edge_in_hse06_ev": 0.86, "above_valence_edge_in_r2scan_ev": 3.45}], "vertical_levels": [{"from_charge": "+1", "to_charge": "0", "above_valence_edge_in_hse06_ev": 2.56, "below_conduction_edge_in_hse06_ev": 2.59}, {"from_charge": "0", "to_charge": "+1", "above_valence_edge_in_hse06_ev": 0.15, "below_conduction_edge_in_hse06_ev": 5.0}, {"from_charge": "0", "to_charge": "−1", "above_valence_edge_in_hse06_ev": 4.14, "below_conduction_edge_in_hse06_ev": 1.01}, {"from_charge": "−1", "to_charge": "0", "above_valence_edge_in_hse06_ev": 1.99, "below_conduction_edge_in_hse06_ev": 3.16}, {"from_charge": "−1", "to_charge": "−2", "above_valence_edge_in_hse06_ev": 6.5, "below_conduction_edge_in_hse06_ev": -1.35, "notes_on_hse06": ["Here it lies within the conduction band."]}, {"from_charge": "−2", "to_charge": "−1", "above_valence_edge_in_hse06_ev": 2.89, "below_conduction_edge_in_hse06_ev": 2.26}], "u_by_charge_in_hse06_ev": {"0": 1.55, "−1": 1.28}, "states_in_hse06": [{"charge": "+1", "unpaired_electrons": 2, "carriers": "on or beside the defect", "lowest_of_the_charges_tried_at_fermi_levels": "below 1.46 eV", "formation_energy_in_r2scan_ev": 4.16, "correction_included_in_hse06_ev": 0.38, "bonds_of_the_added_Rh": "O at 1.80, O at 1.82, O at 1.82, O at 1.85 Å", "atoms_with_most_spin": [{"atom": "Rh108", "spin": 1.06}, {"atom": "O39", "spin": 0.45, "from_the_added_atom_angstrom": 1.8, "bonds": "Ge at 1.79, Rh at 1.80 Å"}, {"atom": "O40", "spin": 0.26, "from_the_added_atom_angstrom": 1.8, "bonds": "Ge at 1.80, Rh at 1.82 Å"}, {"atom": "O64", "spin": 0.11, "from_the_added_atom_angstrom": 1.8, "bonds": "Rh at 1.82, Ge at 1.82 Å"}], "other_minima": [{"uncorrected_energy_over_this_in_hse06_ev": 0.02, "unpaired_electrons": 0}, {"uncorrected_energy_over_this_in_hse06_ev": 0.06, "unpaired_electrons": 0}, {"uncorrected_energy_over_this_in_hse06_ev": 0.11, "unpaired_electrons": 2}, {"uncorrected_energy_over_this_in_hse06_ev": 0.82, "unpaired_electrons": 4}], "unpaired_electrons_tried_in_either_method": [0, 2, 4], "starts": {"HSE06": 10, "r²SCAN": 16}, "largest_force_ev_per_angstrom": 0.014, "relaxed_positions_of_atoms_that_moved_over_0.15_angstrom": {"Ge1": [6.59, 5.83, 2.65], "Ge17": [8.03, 9.55, 1.87], "Ge26": [5.73, 9.33, 11.46], "Ge33": [3.52, 6.75, 2.85], "O39": [6.69, 8.8, 2.8], "O41": [2.56, 7.4, 1.57], "O45": [9.98, 0.19, 1.59], "O47": [9.82, 4.13, 4.9], "O53": [6.71, 6.61, 4.26], "O62": [7.93, 1.97, 1.18], "O64": [4.22, 8.17, 3.76], "O67": [5.17, 6.53, 8.18], "O71": [2.83, 1.67, 3.3], "O74": [7.5, 9.54, 0.23], "O77": [11.26, 2.68, 2.94], "O90": [1.14, 3.49, 1.59], "O92": [7.89, 11.1, 2.6], "O94": [5.7, 3.65, 0.32], "O96": [8.85, 1.67, 3.9], "O98": [4.91, 5.92, 2.19], "O99": [5.76, 8.68, 9.85], "O100": [9.54, 8.76, 2.05], "O106": [7.13, 4.2, 2.73], "Rh108": [5.93, 8.29, 4.36]}}, {"charge": "0", "unpaired_electrons": 1, "carriers": "on or beside the defect", "lowest_of_the_charges_tried_at_fermi_levels": "above 1.46 eV and below 3.01 eV", "formation_energy_in_r2scan_ev": 5.04, "bonds_of_the_added_Rh": "O at 1.82, O at 1.87, O at 1.89, O at 1.91 Å", "atoms_with_most_spin": [{"atom": "Rh108", "spin": 0.63}, {"atom": "O64", "spin": 0.15, "from_the_added_atom_angstrom": 1.8, "bonds": "Ge at 1.81, Rh at 1.82 Å"}, {"atom": "O39", "spin": 0.12, "from_the_added_atom_angstrom": 1.9, "bonds": "Ge at 1.75, Rh at 1.91, Ge at 2.26 Å"}, {"atom": "O40", "spin": 0.11, "from_the_added_atom_angstrom": 1.9, "bonds": "Ge at 1.75, Rh at 1.87 Å"}], "other_minima": [{"uncorrected_energy_over_this_in_hse06_ev": 0.29, "unpaired_electrons": 1}, {"uncorrected_energy_over_this_in_hse06_ev": 0.34, "unpaired_electrons": 3}], "unpaired_electrons_tried_in_either_method": [1, 3, 5], "starts": {"HSE06": 5, "r²SCAN": 22}, "largest_force_ev_per_angstrom": 0.017, "relaxed_positions_of_atoms_that_moved_over_0.15_angstrom": {"Ge1": [6.66, 6.15, 2.67], "Ge4": [8.54, 0.81, 2.43], "Ge17": [7.95, 9.41, 1.92], "Ge18": [10.28, 2.44, 4.34], "Ge26": [5.78, 9.34, 11.43], "Ge28": [6.62, 3.13, 1.74], "Ge33": [3.58, 6.86, 2.84], "O39": [6.77, 8.41, 2.74], "O40": [5.4, 8.59, 6.22], "O41": [2.57, 7.44, 1.54], "O43": [4.92, 8.5, 0.6], "O45": [9.91, 0.2, 1.58], "O47": [9.82, 4.05, 4.83], "O48": [7.92, 7.19, 8.87], "O50": [7.87, 6.64, 1.46], "O53": [6.56, 6.65, 4.38], "O59": [10.72, 2.71, 0.13], "O62": [7.95, 2.06, 1.36], "O63": [2.33, 5.95, 3.68], "O64": [4.2, 8.32, 3.71], "O71": [2.84, 1.67, 3.29], "O72": [0.3, 9.64, 2.28], "O74": [7.52, 9.57, 0.24], "O77": [11.21, 2.55, 2.9], "O86": [10.44, 9.93, 4.49], "O90": [1.13, 3.45, 1.62], "O92": [7.79, 11.0, 2.62], "O94": [5.75, 3.6, 0.34], "O96": [8.86, 1.49, 4.0], "O98": [4.97, 6.05, 2.16], "O99": [5.86, 8.69, 9.82], "O100": [9.56, 8.8, 2.03], "O103": [5.56, 2.02, 2.57], "O106": [7.17, 4.45, 2.73], "O107": [8.59, 5.7, 6.66], "Rh108": [5.88, 8.42, 4.42]}}, {"charge": "−1", "unpaired_electrons": 0, "carriers": "on or beside the defect", "lowest_of_the_charges_tried_at_fermi_levels": "above 3.01 eV and below 4.29 eV", "formation_energy_in_r2scan_ev": 7.42, "correction_included_in_hse06_ev": 0.2, "bonds_of_the_added_Rh": "O at 1.90, O at 1.91, O at 1.94, O at 2.00 Å", "other_minima": [{"uncorrected_energy_over_this_in_hse06_ev": 0.36, "unpaired_electrons": 2}], "unpaired_electrons_tried_in_either_method": [0, 2, 4], "starts": {"HSE06": 2, "r²SCAN": 16}, "largest_force_ev_per_angstrom": 0.017, "relaxed_positions_of_atoms_that_moved_over_0.15_angstrom": {"Ge1": [6.69, 6.27, 2.73], "Ge3": [8.75, 4.1, 5.99], "Ge4": [8.48, 0.75, 2.37], "Ge10": [11.25, 3.59, 1.47], "Ge17": [7.88, 9.33, 1.94], "Ge18": [10.28, 2.33, 4.24], "Ge22": [9.06, 7.04, 7.51], "Ge24": [6.21, 6.96, 9.3], "Ge26": [5.9, 9.24, 11.33], "Ge28": [6.62, 3.18, 1.75], "Ge33": [3.69, 7.07, 3.06], "Ge35": [3.32, 8.21, 0.24], "O39": [6.65, 8.37, 2.72], "O40": [5.63, 8.47, 6.52], "O41": [2.7, 7.74, 1.77], "O42": [9.16, 2.83, 7.13], "O43": [5.03, 8.36, 0.42], "O44": [2.14, 10.76, 6.4], "O45": [9.84, 0.2, 1.45], "O47": [9.82, 3.95, 4.63], "O48": [7.73, 6.64, 8.53], "O50": [7.87, 6.68, 1.44], "O51": [2.94, 6.88, 10.79], "O53": [6.82, 6.63, 4.46], "O59": [10.74, 2.73, 0.03], "O60": [4.93, 10.68, 11.12], "O62": [7.93, 2.07, 1.38], "O63": [2.37, 6.05, 3.71], "O64": [4.3, 8.33, 4.1], "O67": [4.79, 6.58, 8.4], "O68": [9.12, 8.6, 6.73], "O71": [2.84, 1.65, 3.3], "O72": [0.23, 9.67, 2.34], "O73": [10.4, 5.09, 1.65], "O74": [7.59, 9.55, 0.24], "O76": [2.81, 8.31, 7.41], "O77": [11.17, 2.44, 2.78], "O78": [10.48, 6.89, 8.52], "O84": [11.67, 10.64, 11.16], "O85": [1.53, 8.48, 4.81], "O86": [10.38, 9.89, 4.52], "O90": [1.12, 3.41, 1.63], "O92": [7.73, 10.96, 2.58], "O94": [5.73, 3.57, 0.33], "O96": [8.87, 1.34, 3.97], "O98": [4.97, 6.13, 2.32], "O99": [6.2, 8.64, 9.73], "O100": [9.52, 8.79, 2.07], "O103": [5.55, 2.06, 2.57], "O104": [2.42, 9.54, 11.63], "O105": [10.17, 4.3, 9.68], "O106": [7.17, 4.52, 2.67], "O107": [9.06, 5.75, 6.36], "Rh108": [6.13, 8.39, 4.65]}}, {"charge": "−2", "unpaired_electrons": 1, "carriers": "on or beside the defect", "lowest_of_the_charges_tried_at_fermi_levels": "above 4.29 eV", "formation_energy_in_r2scan_ev": 10.87, "correction_included_in_hse06_ev": 0.84, "bonds_of_the_added_Rh": "O at 1.96, O at 2.00, O at 2.03, O at 2.44 Å", "atoms_with_most_spin": [{"atom": "Rh108", "spin": 0.89}], "other_minima": [{"uncorrected_energy_over_this_in_hse06_ev": 0.64, "unpaired_electrons": 1}], "unpaired_electrons_tried_in_either_method": [1, 3], "starts": {"HSE06": 2, "r²SCAN": 14}, "largest_force_ev_per_angstrom": 0.021, "relaxed_positions_of_atoms_that_moved_over_0.15_angstrom": {"Ge1": [6.8, 6.32, 2.68], "Ge3": [8.12, 4.97, 5.21], "Ge4": [8.45, 0.82, 2.5], "Ge5": [1.56, 6.79, 9.93], "Ge6": [4.52, 7.46, 6.85], "Ge9": [1.82, 1.98, 1.97], "Ge10": [10.94, 3.54, 1.71], "Ge14": [6.06, 2.53, 6.23], "Ge15": [2.8, 2.79, 10.87], "Ge16": [10.31, 1.32, 6.89], "Ge17": [7.94, 9.32, 1.95], "Ge18": [9.78, 2.52, 4.64], "Ge19": [2.36, -0.01, 8.18], "Ge23": [11.76, 11.3, 1.09], "Ge24": [6.15, 7.08, 9.36], "Ge25": [1.19, 9.87, 10.53], "Ge26": [5.79, 9.32, 11.49], "Ge28": [6.58, 3.14, 1.66], "Ge29": [1.14, 5.15, 7.13], "Ge33": [3.8, 7.17, 3.32], "Ge35": [3.26, 8.27, 0.47], "O37": [11.15, 1.55, 5.34], "O39": [6.83, 8.29, 2.84], "O40": [5.85, 8.53, 6.7], "O41": [2.74, 7.77, 2.03], "O42": [9.15, 2.52, 6.44], "O43": [4.96, 8.52, 0.71], "O44": [2.19, 10.73, 6.54], "O45": [9.76, 0.08, 1.62], "O46": [4.12, 3.85, 4.19], "O47": [9.55, 4.3, 4.51], "O48": [7.82, 7.24, 8.9], "O50": [7.77, 6.7, 1.24], "O51": [2.9, 6.95, 11.01], "O53": [7.49, 6.37, 4.33], "O55": [4.79, 3.49, 6.96], "O56": [0.92, 8.39, 9.65], "O57": [6.89, 3.74, 5.3], "O58": [8.68, 1.98, 9.73], "O59": [10.66, 2.71, 0.15], "O62": [7.87, 2.0, 1.33], "O63": [2.51, 6.11, 3.97], "O64": [4.41, 8.39, 4.39], "O65": [0.83, 0.61, 1.6], "O66": [0.37, 6.2, 5.96], "O67": [4.89, 6.54, 8.32], "O69": [6.83, 1.57, 7.44], "O70": [6.39, 0.57, 9.91], "O71": [2.82, 1.52, 3.32], "O74": [7.55, 9.49, 0.25], "O75": [1.75, 11.09, 9.44], "O76": [2.9, 8.09, 7.18], "O77": [10.42, 2.44, 2.91], "O81": [9.99, 11.2, 6.94], "O82": [3.8, 1.66, 10.03], "O83": [1.92, 5.96, 8.45], "O85": [1.51, 8.56, 4.74], "O86": [10.43, 9.8, 4.49], "O87": [2.9, 2.42, 0.68], "O88": [4.51, 6.1, 5.73], "O89": [6.29, 3.52, 9.36], "O90": [0.79, 3.38, 2.13], "O92": [7.74, 10.93, 2.6], "O95": [11.24, 1.65, 8.35], "O96": [8.45, 1.44, 4.12], "O98": [5.05, 6.2, 2.58], "O99": [5.75, 8.69, 9.88], "O100": [9.56, 8.7, 2.03], "O101": [2.29, 4.25, 6.24], "O103": [5.46, 2.06, 2.46], "O104": [2.35, 9.59, 11.81], "O106": [7.17, 4.52, 2.51], "Rh108": [6.36, 8.47, 4.81]}}]}